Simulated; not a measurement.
{"title": "Selective deposition: Ru(tmm)(CO)₃ [tricarbonyl(trimethylenemethane)ruthenium] on a layer of the inhibitor SiMe₃(NMe₂) [(dimethylamino)trimethylsilane] on Ru(0001), with a quarter layer of O in hcp hollows (2×2)", "layer": {"each_molecule_binds_by": "SiMe₃(NMe₂) → SiC₃H₉* + C₂H₆N*", "molecules_in_the_full_cell": 2, "molecules_per_nm2": 1.1, "note": "The layer is taken as given here, whether or not it would form and last at a process's temperature."}, "notation": "A star marks what is bound to the surface, and an inhibitor's group is written as its formula in square brackets.", "series": [{"series": "Selective deposition: Ru(tmm)(CO)₃ [tricarbonyl(trimethylenemethane)ruthenium] on a layer of SiMe₃(NMe₂) [(dimethylamino)trimethylsilane] on each surface", "what_changes": "the surface"}, {"series": "Selective deposition: each precursor on a layer of SiMe₃(NMe₂) [(dimethylamino)trimethylsilane] on Ru(0001), with a quarter layer of O in hcp hollows (2×2)", "what_changes": "the precursor"}, {"series": "Selective deposition: Ru(tmm)(CO)₃ [tricarbonyl(trimethylenemethane)ruthenium] on a layer of each inhibitor on Ru(0001), with a quarter layer of O in hcp hollows (2×2)", "what_changes": "the inhibitor"}], "method": {"slab": "The slab was cut from the bulk crystal, with 4 atomic layers. The lowest 2 are held at the bulk's places. Its pattern was then repeated in a wider cell. Learned potentials proposed the layer's packing. For this record DFT relaxed all but the 56 held atoms of the slab's 163 (Ru₁₁₂Si₂C₁₀H₃₀N₂O₇), in a periodic cell of 14.27 by 14.27 Å at 120° (1.76 nm²) that is 27.5 Å high. Those atoms and that height are the full layer's.", "dft": "Plane-wave PAW DFT, with a cutoff of 540 eV (around which the plane waves fade out), a 2×2 mesh of k-points shifted from Γ by 0.5 and 0.5 of a step, Gaussian smearing of 0.2 eV and a dipole correction. Each gas is one molecule in a box, at the same cutoff. Structures were converged on r²SCAN+rVV10's own forces, to 0.05 eV/Å, or at worst 0.1, unless a doubt says otherwise, by our optimiser, in which a learned potential only chooses the next point. Each energy is then a single point with a search for lower electronic states, magnetic ones included. The values in optB88-vdW and rev-vdW-DF2 are such single points on r²SCAN+rVV10's structures, and not those methods' own minima or saddles.", "search": "The structures were proposed by the potential PET-MAD (PET-MAD-S 1.6, learned from r²SCAN without spin), with D3(BJ) added. For binding, the whole precursor was dropped on the layer from up to 32 starts, and the lowest were briefly annealed with the layer. A reaction's own start counts as bound too, unless the potential's way in to it has a hump that would hinder it. A lower start behind such a hump is noted, or listed as a reaction if it binds by over 1.8 eV. Each search's energies count from the lowest, in DFT, of a few forms of the layer alone, among them any lower one that it had itself made. These reactions were searched, unless a note says otherwise: the sort that is fastest on the clean face and up to two others, at the roomiest places that the layer leaves, and the likeliest of a few sorts of attack on the inhibitor. For each, the precursor was lowered into the layer from up to 32 starts, held with its bonds half made, and annealed. The lowest structures were climbed to saddles, or scanned along those bonds. Where the top was low, the precursor was also drawn back out by stages, to look for a higher point on its way in. DFT then converged the best path's top and its products, but didn't follow the path between them. A saddle has a negative curvature in DFT along the reacting bonds, and may have soft unstable motions besides. Where none was reached, the top is a structure that springs held, without the springs' energy, which can lie above or below the true saddle. Where the way in has a top too, the values are for the one whose free energy at 500 K is estimated to be higher, and each rate takes whichever is higher by its own method and temperature. A second learned potential also annealed some of the best structures, and its structure is used where DFT found that clearly lower. A lower pose or path, or another reaction altogether, may exist.", "states": "All of these are r²SCAN+rVV10's, unless a key names another method. An atom's number is its place in the cell, and a bonded neighbour is any atom within about 1.3 times the sum of the covalent radii, which at a saddle can be a mere contact. Energies count from the surface before the step, with any arriving gas far away. The dipole is the whole cell's, and is positive where its positive end is on top. The room above a site is the mean distance to the inhibitors' nearest heavy atom from points 1.5, 3 and 4.5 Å above it, each counted up to 6 Å. Positions are those of the precursor and the atoms that hold it, with the vacuum along +z.", "rates": "Rates are by transition-state theory, from each named method's energies on r²SCAN+rVV10's structures, with a value for each temperature. The spread is the range of the methods' logarithms. rev-vdW-DF2 and optB88-vdW are close kin, so their agreement shows little. Gases are ideal, with their translation, rigid rotation, symmetry number and spin. Estimated vibrations come from a rule of ours, which turns a gas's rigid motions into soft vibrations and is fitted to calculated ones, so their prefactors are only typical ones. On 919 calculated states, most of them outside that fit, it misses the free energy's thermal part by 12% on average (about 13-fold in a rate at 280 °C), and by far more with bulky ligands, so it's shifted to match a like calculated state where there is one. For a bulky precursor that is bonded or reacting on an insulator's layer, that shift instead comes from fits of ours to how tightly its structure is held, made on about 4,000 calculated states. With each face left out in turn, they miss those states' thermal part by 5% on average (about threefold in a rate at 250 °C). They're less sure in the most crowded states, and at a top that is no saddle. On a conductor's layer the same fits are used, and are less sure, since they were made on insulators. They're corrected there by half of their mean miss on the clean face, for that precursor or else for others. Every site is taken to cover 0.2 nm², to match the calculated one, to ignore its neighbours and to trap each molecule that strikes it while it's empty. Desorption follows from that by detailed balance. “At once” marks a constant over kT/h, about 10¹³ s⁻¹, where this theory fails and no spread is given. A reaction's rate is how fast an unreacted site is converted for good, if that were its only reaction. A product can fall back until its by-product leaves, or until a further step uses it up, which is assumed to take a second. Only the time that a site spends unreacted is counted, so a rate can exceed that step's. An H atom that splits off an arriving molecule on a metal is assumed not to return. The rate includes the wait for a molecule, so it can't exceed the collisions, and methods that all reach that limit may still differ on the barrier. Tunnelling, other conformers and a weakly bound molecule's free gliding are left out, so the spread isn't the whole error. These are single steps on an ideal face, and not rates of growth."}, "known_errors": ["This method's transition states missed our check against measurements: r²SCAN+rVV10 put 18 of 19, mostly of small molecules on silicon and metals, lower against the gas than experiments do, and was off by 0.38 eV on average (76% of their mean size, or 3.7 decades in a rate at 250 °C), and rev-vdW-DF2 by 0.30 eV (59%). A second check judged r²SCAN+rVV10's mean errors by pass marks that we fixed beforehand. Its measurements are mostly of small molecules, and its desorptions mostly of weakly bound ones, near 200 K. The 55 free-energy barriers to desorption from metals were 22% off, mostly too high, which passes, but is no better than guessing one value for all (rev-vdW-DF2 was 30% off, mostly too low, and misses). Without Au and Ag r²SCAN+rVV10's error is 32%, which would miss. The 31 on bare oxides and graphite were 18% off, which passes (rev-vdW-DF2 was 29% off, and misses). The 20 prefactors of desorption were 1.5 decades off, mostly too high, which only just passes, but is no better than guessing one value for all. The 16 free-energy barriers to a first reaction on metals were 26% off, mostly too low, which misses (rev-vdW-DF2 was 26% off, mostly too low, and misses). The 14 free-energy barriers to a layer's decomposition on metals were 51% off, mostly too high, which misses, and is no better than guessing one value for all (rev-vdW-DF2 was 50% off, and misses). The worst was four times too high, in a perfect layer that left its fragments no free site, and 3 more layers gave no value. The 10 chances that a precursor reacts at a collision were 4.2 decades off, too high in 8, which misses, and is no better than guessing one value for all (rev-vdW-DF2 was 4.0 decades off, too high in 8, and misses). About half of those references are our estimates from the dose that saturates a face, whereas the calculation is for its best site. The 12 chances that H₂ or CH₄ reacts at a collision with a metal were 1.6 decades off, too high in 12, which passes (rev-vdW-DF2 was 1.0 decades off, too high in 10, and passes). The 43 full layers' densities were 27% off, which misses. On metals the outcome was right for 42 of 43 molecules that react on heating, and 18 of 27 that leave whole, which misses. Another 5 of its slowest cases hadn't ended. No rate was checked for a precursor of Mo, Ru or Hf, on a native oxide, or for any precursor on a layer.", "The layer is one packing in a small periodic cell, on an ideal slab, and a missing molecule repeats in every cell. A real layer has a range of gaps, and boundaries and dirt, and can spread aside to make room. A co-reactant can also change it, as by hydrolysing a silane's remaining ligands. So these numbers don't say whether a real film grows. No barrier in a layer has been checked against a measurement.", "Forty cases on layers were searched again, from another seed and with twice the effort. In r²SCAN+rVV10, 76 bound states moved by 0.06 eV on average (5% of the binding), and three were lower by 0.2 to 0.9 eV. 126 reactions' tops moved by 0.15 eV (13% of their mean distance from the gas's level): 12 were lower by 0.2 to 1.3 eV, and 14 higher by 0.2 to 1.0. So the fastest rate at 250 °C moved over a hundredfold on 17 of 75 faces. Both searches share their potentials and their rules for sites, and can miss the same path.", "Outside the rates, energies are electronic ones, extrapolated to no smearing, with no zero-point, thermal or entropy terms and no spin–orbit coupling. They hold for this slab and coverage, and the slab's size wasn't varied for this case.", "These are calculated steps on ideal slabs, and no forecast of whether or where a film grows, even where the methods agree. A rule that we built on such steps called 22 of 50 published cases of selective deposition rightly (44%), where always saying “no selectivity” gets 25."], "on_the_full_layer": {"the_layer_alone": {"room_above_the_roomiest_site_Å": 3.5, "work_function_eV": 3.73, "dipole_e_Å": 1.38}, "binding": {"doubts": ["Some of these results are doubtful; see the notes after them."], "value": {"quantity": "adsorption energy of the whole precursor, which is negative where it binds", "eV": {"r²SCAN+rVV10": -2.21, "optB88-vdW": -1.37, "rev-vdW-DF2": -1.53}, "agreement": "The slab's 3 methods with dispersion agree on the sign, and span 0.84 eV, or 38% of r²SCAN+rVV10's value."}, "held_by": "bonding of its C to the face's Ru, bonding of its O to the face's Ru and bonding of its Ru to the face's Ru", "shortest_distances_Å": {"its C to the face's Ru": 2.14}, "height_of_its_Ru_above_the_undisturbed_layer's_highest_heavy_atom_Å": -1.7, "bader_charge_of_the_bound_molecule_e": -1.25, "notes_on_the_results": {"doubts": ["The search moved inhibitors by up to 3.6 Å across the face, and the energies include that. No barrier to those moves was calculated, so the layer may block more than this shows."]}}, "reactions": [{"sort": "scission of its Ru–CO bond", "equation": "Ru(tmm)(CO)₃ → Ru(tmm)(CO)₂* + CO*"}, {"sort": "scission of one of its C–H bonds on the face's metal atoms", "equation": "Ru(tmm)(CO)₃ → C₇H₅O₃Ru* + H*, by C–H scission, on the face's metal atoms", "outcome": "DFT converged a saddle, which in the learned potential leads from the whole precursor to the products.", "doubts": ["Its product was made from a whole precursor that had reached the metal, by moving one H atom, and no path to that form was searched.", "Some of these results are doubtful; see the notes after them."], "values": [{"quantity": "energy of the saddle, from the layer and the gas apart", "eV": {"r²SCAN+rVV10": -1.4, "optB88-vdW": -0.63, "rev-vdW-DF2": -0.87}, "agreement": "The slab's 3 methods with dispersion agree on the sign, and span 0.77 eV, or 55% of r²SCAN+rVV10's value."}, {"quantity": "barrier, from the bound precursor to the saddle", "eV": {"r²SCAN+rVV10": 0.8, "optB88-vdW": 0.74, "rev-vdW-DF2": 0.66}, "agreement": "The slab's 3 methods with dispersion span 0.14 eV, or 18% of r²SCAN+rVV10's value."}, {"quantity": "that top less the same reaction's on the clean face, each from its own reactants apart, in its own cell and at its own best site, which needn't be the same one", "eV": {"r²SCAN+rVV10": 0.72, "optB88-vdW": 0.73, "rev-vdW-DF2": 0.76}, "agreement": "The slab's 3 methods with dispersion agree on the sign, and span 0.04 eV, or 6% of r²SCAN+rVV10's value."}, {"quantity": "reaction energy with all the products on the surface, from the layer and the gas apart", "eV": {"r²SCAN+rVV10": -2.16, "optB88-vdW": -1.14, "rev-vdW-DF2": -1.47}, "agreement": "The slab's 3 methods with dispersion agree on the sign, and span 1.02 eV, or 47% of r²SCAN+rVV10's value."}], "states": [{"state": "the reaction's top", "energy_eV": -1.4, "lengths_Å": {"C167–H171": 1.66, "H171–Ru93": 1.64, "C167–Ru93": 2.21}, "height_of_its_Ru_above_the_undisturbed_layer's_highest_heavy_atom_Å": -1.7, "bonded_neighbours_Å": {"Ru93": "H171 1.64, O114 1.99, C167 2.21, 9 Ru at 2.61 to 2.93", "C167": "H172 1.10, C166 1.50, Ru107 2.08, Ru93 2.21", "H171": "Ru93 1.64"}, "bader_charges_e": {"Ru93": 0.36, "C167": -0.31, "H171": -0.06}, "work_function_eV": 4.04, "dipole_e_Å": 1.05}, {"state": "the products on the surface", "energy_eV": -2.16, "lengths_Å": {"C167–H171": 2.79, "H171–Ru93": 7.0, "C167–Ru93": 7.09}, "height_of_its_Ru_above_the_undisturbed_layer's_highest_heavy_atom_Å": -1.6, "bonded_neighbours_Å": {"Ru93": "O114 1.96, 9 Ru at 2.54 to 2.84", "C167": "H172 1.16, C166 1.48, Ru112 2.03, Ru98 2.17, Ru91 2.33", "H171": "Ru112 1.79, Ru94 1.92, Ru85 1.94"}, "bader_charges_e": {"Ru93": 0.29, "C167": -0.39, "H171": -0.23}, "work_function_eV": 3.98, "dipole_e_Å": 1.11}], "positions_Å": {"the reaction's top": "Ru86 4.58 7.37 12.36; Ru93 3.97 4.66 12.57; Ru98 5.09 9.96 12.54; Ru100 2.52 9.08 12.44; Ru107 2.03 6.42 12.31; Ru109 7.17 8.25 12.31; Ru112 3.08 11.79 12.29; Ru164 3.91 8.55 14.72; C165 2.05 7.51 15.54; C166 3.01 6.51 15.17; C167 2.63 5.54 14.09; C168 4.22 6.63 15.91; H169 1.96 7.78 16.58; H170 1.16 7.61 14.94; H171 3.62 4.21 14.11; H172 1.88 4.87 14.54; H173 5.08 6.04 15.65; H174 4.14 6.92 16.95; C175 3.42 10.35 13.93; O176 3.04 11.45 14.40; C177 3.90 9.39 16.41; O178 3.83 9.88 17.45; C179 5.78 8.54 14.05; O180 6.91 8.25 14.45"}, "notes_on_the_results": {"doubts": ["The search moved inhibitors by up to 3.7 Å across the face, and the energies include that. No barrier to those moves was calculated, so the layer may block more than this shows."]}}], "not_searched": ["No attack on the inhibitor was searched, since none of the usual sorts suits it and this precursor."], "rates": {"celsius": [150, 250, 350], "gas_pressure_Pa": 10, "log10_collisions_with_a_site_per_second": [4.2, 4.2, 4.1], "the_whole_molecule": {"vibrations": "estimated", "entropy_of_adsorption_J_per_mol_K_at_250_C_and_1_bar": -226, "desorption": {"log10_prefactor_per_second_at_250_C": 19.8, "arrhenius_activation_energy_eV_at_250_C": {"r²SCAN+rVV10": 2.14, "rev-vdW-DF2": 1.47, "optB88-vdW": 1.31}, "log10_rate_constant_per_second": {"r²SCAN+rVV10": [-5.8, -0.9, 2.4], "rev-vdW-DF2": [2.2, 5.6, 7.9], "optB88-vdW": [4.1, 7.1, 9.2], "spread": [9.9, 8.0, 6.8]}}, "log10_share_of_sites_taken_if_it_did_not_react": {"r²SCAN+rVV10": [0.0, 0.0, 0.0], "rev-vdW-DF2": [0.0, -1.4, -3.7], "optB88-vdW": [-0.3, -3.0, -5.0], "spread": [0.3, 3.0, 5.0]}}, "reactions": [{"equation": "Ru(tmm)(CO)₃ → Ru(tmm)(CO)₂* + CO*"}, {"equation": "Ru(tmm)(CO)₃ → C₇H₅O₃Ru* + H*, by C–H scission, on the face's metal atoms", "note": "By r²SCAN+rVV10 at 150 °C its H could return within a second, so its rate holds only if that H is carried off.", "vibrations": "estimated", "over_its_transition_state_from_the_bound_molecule": {"log10_prefactor_per_second_at_250_C": 12.3, "arrhenius_activation_energy_eV_at_250_C": {"r²SCAN+rVV10": 0.69, "rev-vdW-DF2": 0.54, "optB88-vdW": 0.62}, "log10_rate_constant_per_second": {"r²SCAN+rVV10": [4.1, 5.7, 6.7], "rev-vdW-DF2": [5.8, 7.1, 7.9], "optB88-vdW": [4.9, 6.3, 7.2], "spread": [1.7, 1.4, 1.2]}}, "log10_reverse_rate_constant_per_second": {"r²SCAN+rVV10": [3.7, 5.4, 6.5], "rev-vdW-DF2": [5.7, 7.0, 7.9], "optB88-vdW": [6.6, 7.8, 8.5], "spread": [2.9, 2.4, 2.0]}, "log10_chance_that_a_colliding_molecule_reacts_before_it_leaves": {"r²SCAN+rVV10": [0.0, 0.0, 0.0], "rev-vdW-DF2": [0.0, 0.0, -0.3], "optB88-vdW": [-0.1, -0.9, -1.9], "spread": [0.1, 0.9, 1.9]}, "log10_rate_per_site_per_second_if_it_were_the_only_reaction": {"r²SCAN+rVV10": [3.9, 4.2, 4.1], "rev-vdW-DF2": [4.2, 4.2, 3.9], "optB88-vdW": [4.1, 3.2, 2.2], "spread": [0.3, 1.0, 1.9]}}]}}, "on_the_layer_with_one_molecule_missing": {"the_layer_alone": {"room_above_the_roomiest_site_Å": 5.6, "work_function_eV": 4.4, "dipole_e_Å": 0.73}, "binding": {"value": {"quantity": "adsorption energy of the whole precursor, which is negative where it binds", "eV": {"r²SCAN+rVV10": -3.03, "optB88-vdW": -2.37, "rev-vdW-DF2": -2.52}, "agreement": "The slab's 3 methods with dispersion agree on the sign, and span 0.66 eV, or 22% of r²SCAN+rVV10's value."}, "held_by": "bonding of its C to the face's Ru, bonding of its Ru to the face's Ru and bonding of its O to the face's Ru", "shortest_distances_Å": {"its C to the face's Ru": 2.2}, "height_of_its_Ru_above_the_undisturbed_layer's_highest_heavy_atom_Å": -1.3, "bader_charge_of_the_bound_molecule_e": -0.99}, "reactions": [{"sort": "scission of its Ru–CO bond", "equation": "Ru(tmm)(CO)₃ → Ru(tmm)(CO)₂* + CO*", "outcome": "DFT converged a saddle, which in the learned potential leads from the whole precursor to the products. On the way in between the inhibitors, the potential found no hump that lay above both its own top of the reaction and a level 1.1 eV under the gas.", "values": [{"quantity": "energy of the saddle, from the layer and the gas apart", "eV": {"r²SCAN+rVV10": -2.56, "optB88-vdW": -2.13, "rev-vdW-DF2": -2.18}, "agreement": "The slab's 3 methods with dispersion agree on the sign, and span 0.43 eV, or 17% of r²SCAN+rVV10's value."}, {"quantity": "barrier, from the bound precursor to the saddle", "eV": {"r²SCAN+rVV10": 0.47, "optB88-vdW": 0.24, "rev-vdW-DF2": 0.34}, "agreement": "The slab's 3 methods with dispersion span 0.23 eV, or 49% of r²SCAN+rVV10's value."}, {"quantity": "that top less the same reaction's on the clean face, each from its own reactants apart, in its own cell and at its own best site, which needn't be the same one", "eV": {"r²SCAN+rVV10": 0.25, "optB88-vdW": 0.02, "rev-vdW-DF2": 0.19}, "agreement": "The slab's 3 methods with dispersion agree on the sign, and span 0.23 eV, or 92% of r²SCAN+rVV10's value."}, {"quantity": "reaction energy with all the products on the surface, from the layer and the gas apart", "eV": {"r²SCAN+rVV10": -3.28, "optB88-vdW": -2.74, "rev-vdW-DF2": -2.74}, "agreement": "The slab's 3 methods with dispersion agree on the sign, and span 0.54 eV, or 16% of r²SCAN+rVV10's value."}], "states": [{"state": "the reaction's top", "energy_eV": -2.56, "lengths_Å": {"Ru142–C155": 2.15, "Ru142–Ru88": 2.68, "C155–Ru106": 2.14}, "height_of_its_Ru_above_the_undisturbed_layer's_highest_heavy_atom_Å": -1.4, "bonded_neighbours_Å": {"Ru88": "O116 2.04, C153 2.20, 10 Ru at 2.62 to 2.81", "Ru106": "C155 2.14, 9 Ru at 2.58 to 2.74", "Ru142": "C157 1.89, C153 2.02, C155 2.15, C145 2.19, C144 2.24, C146 2.28, Ru97 2.65, Ru88 2.68, Ru102 2.88", "C155": "O156 1.18, Ru106 2.14, Ru142 2.15"}, "bader_charges_e": {"Ru88": 0.33, "Ru106": 0.09, "Ru142": 0.7, "C155": 0.8}, "work_function_eV": 4.44, "dipole_e_Å": 0.67}, {"state": "the products on the surface", "energy_eV": -3.28, "lengths_Å": {"Ru142–C155": 3.76, "Ru142–Ru88": 2.99, "C155–Ru106": 1.88}, "height_of_its_Ru_above_the_undisturbed_layer's_highest_heavy_atom_Å": -1.5, "bonded_neighbours_Å": {"Ru88": "O116 2.01, 10 Ru at 2.55 to 2.99", "Ru106": "C155 1.88, 9 Ru at 2.65 to 2.72", "Ru142": "C157 1.85, C153 1.97, C144 2.16, C145 2.19, C146 2.25, Ru102 2.61, Ru97 2.64, Ru88 2.99", "C155": "O156 1.15, Ru106 1.88"}, "bader_charges_e": {"Ru88": 0.29, "Ru106": 0.14, "Ru142": 0.64, "C155": 0.94}, "work_function_eV": 4.44, "dipole_e_Å": 0.67}], "positions_Å": {"the reaction's top": "Ru88 -4.59 9.15 12.43; Ru102 -6.58 10.89 12.38; Ru106 -2.08 10.02 12.39; Ru109 -7.19 8.24 12.28; Ru111 -6.13 13.50 12.39; Ru142 -4.81 10.66 14.64; C143 -5.88 13.75 14.56; C144 -5.53 12.62 15.45; C145 -6.46 11.58 15.75; C146 -4.25 12.39 16.01; H147 -5.16 14.56 14.70; H148 -6.87 14.12 14.83; H149 -6.49 11.16 16.75; H150 -7.41 11.59 15.23; H151 -4.17 11.92 16.98; H152 -3.42 13.02 15.70; C153 -6.23 9.44 13.87; O154 -6.97 8.57 14.38; C155 -2.70 10.33 14.41; O156 -1.84 10.26 15.21; C157 -4.63 9.43 16.06; O158 -4.52 8.62 16.86"}}], "not_searched": ["No further reaction was searched, since in the learned potential the precursor reacts freely with the face itself."], "rates": {"celsius": [150, 250, 350], "gas_pressure_Pa": 10, "log10_collisions_with_a_site_per_second": [4.2, 4.2, 4.1], "the_whole_molecule": {"vibrations": "estimated", "entropy_of_adsorption_J_per_mol_K_at_250_C_and_1_bar": -224, "desorption": {"log10_prefactor_per_second_at_250_C": 19.7, "arrhenius_activation_energy_eV_at_250_C": {"r²SCAN+rVV10": 2.97, "rev-vdW-DF2": 2.46, "optB88-vdW": 2.31}, "log10_rate_constant_per_second": {"r²SCAN+rVV10": [-15.7, -8.9, -4.4], "rev-vdW-DF2": [-9.6, -4.0, -0.2], "optB88-vdW": [-7.8, -2.5, 1.0], "spread": [7.9, 6.4, 5.4]}}, "log10_share_of_sites_taken_if_it_did_not_react": {"r²SCAN+rVV10": [0.0, 0.0, 0.0], "rev-vdW-DF2": [0.0, 0.0, 0.0], "optB88-vdW": [0.0, 0.0, 0.0], "spread": [0.0, 0.0, 0.0]}}, "reactions": [{"equation": "Ru(tmm)(CO)₃ → Ru(tmm)(CO)₂* + CO*", "note": "By r²SCAN+rVV10 at 250 °C its product mostly falls back, so its rate rests on the assumed further step, and would be higher if that is quicker, as when its parts move apart on the metal or one of them desorbs.", "vibrations": "estimated", "over_its_transition_state_from_the_bound_molecule": {"log10_prefactor_per_second_at_250_C": 13.1, "arrhenius_activation_energy_eV_at_250_C": {"r²SCAN+rVV10": 0.45, "rev-vdW-DF2": 0.33, "optB88-vdW": 0.22}, "log10_rate_constant_per_second": {"r²SCAN+rVV10": [7.7, 8.8, 9.5], "rev-vdW-DF2": [9.3, 10.0, 10.5], "optB88-vdW": [10.5, 11.0, 11.4], "spread": [2.8, 2.2, 1.9]}}, "log10_reverse_rate_constant_per_second": {"r²SCAN+rVV10": [3.7, 5.3, 6.4], "rev-vdW-DF2": [5.5, 6.7, 7.6], "optB88-vdW": [5.0, 6.3, 7.2], "spread": [1.8, 1.4, 1.2]}, "log10_rate_of_first_reaching_its_product_per_site_per_second": {"r²SCAN+rVV10": [4.2, 4.2, 4.1], "rev-vdW-DF2": [4.2, 4.2, 4.1], "optB88-vdW": [4.2, 4.2, 4.1], "spread": [0.0, 0.0, 0.0]}, "log10_rate_per_site_per_second": {"r²SCAN+rVV10": [3.8, 3.4, 3.1], "rev-vdW-DF2": [3.7, 3.2, 2.9], "optB88-vdW": [4.2, 4.1, 3.8], "spread": [0.5, 0.9, 0.9]}}]}}, "run_times": ["annealing of the layer with the learned potential PET-MAD and D3(BJ), 2 runs (141 to 163 atoms): 335 to 367 s each on 16 vCPUs (Intel Xeon).", "search for the precursor's poses on the layer with the learned potential PET-MAD and D3(BJ), 2 runs (158 to 180 atoms): 900 to 1,084 s each on 16 vCPUs (Intel Xeon).", "search for the precursor's reaction in the layer with the learned potential PET-MAD and D3(BJ), 3 runs (158 to 180 atoms): 3,520 to 5,927 s each on 16 vCPUs (AMD EPYC, Intel Xeon).", "r²SCAN+rVV10 relaxation of a molecule in the DFT code, with the learned potential PET-MAD choosing the steps (17 atoms): 42 s on 8 vCPUs (AMD EPYC).", "r²SCAN+rVV10 single point of a molecule in the DFT code, with a search for lower electronic states (17 atoms): 45 s on 8 vCPUs (AMD EPYC).", "r²SCAN+rVV10 relaxation, with the learned potential PET-MAD choosing the steps, 12 runs (141 to 180 atoms): 141 to 1,330 s each on 16 vCPUs (AMD EPYC, Intel Xeon).", "anneals by molecular dynamics, and relaxations with a learned potential, and not DFT, 8 runs (158 to 180 atoms): 144 to 204 s each on one shared H100.", "r²SCAN+rVV10 single point, with a search for lower electronic states, 11 runs (141 to 180 atoms): 2,253 to 8,618 s each on 16 vCPUs (AMD EPYC, Intel Xeon).", "r²SCAN+rVV10 search for a saddle in the DFT code, with the learned potential PET-MAD choosing the steps, 4 runs (158 to 180 atoms): 976 to 2,546 s each on 16 vCPUs (AMD EPYC, Intel Xeon).", "rev-vdW-DF2 single point, with a search for lower electronic states, 9 runs (141 to 180 atoms): 1,481 to 4,010 s each on 16 vCPUs (AMD EPYC, Intel Xeon).", "optB88-vdW single point, with a search for lower electronic states, 10 runs (141 to 180 atoms): 1,077 to 2,846 s each on 16 vCPUs (AMD EPYC, Intel Xeon).", "rev-vdW-DF2 single point of a molecule in the DFT code, with a search for lower electronic states (17 atoms): 36 s on 8 vCPUs (AMD EPYC).", "optB88-vdW single point of a molecule in the DFT code, with a search for lower electronic states (17 atoms): 38 s on 8 vCPUs (AMD EPYC).", "a run of the DFT code that needed more memory (158 atoms): 915 s on 16 vCPUs (AMD EPYC).", "rev-vdW-DF2 single point, with a search for lower electronic states (158 atoms): 711 s on 32 vCPUs (AMD EPYC)."]}